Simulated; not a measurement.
{"formula": "Rb2Sn(OH)6", "space_group": "R-3", "property": "refractive index and optical absorption", "method": {"name": "r²SCAN by independent particles, moved to HSE06's gap, without excitons, local fields, phonons or spin–orbit coupling", "program": "dft", "known_error": "In our tests on 54 crystals with direct gaps over 1.2 eV, it missed the refractive index measured below the gap by 3% on average, while Abbe numbers were about a quarter too high, and absorption near the edge was often only half the measured."}, "notes": ["The remaining notes are on the crystal's structure and ground state.", "The gap in r²SCAN is typically 20 to 30% too narrow, by our tests."], "values": {"refractive_index_at_long_wavelengths": 1.6, "electronic_permittivity": 2.56, "refractive_index_at_589_nm": 1.61, "refractive_index_at_589_nm_by_polarisation": {"across c": 1.61, "along c": 1.62}, "birefringence_at_long_wavelengths": 0.006, "birefringence_at_589_nm": 0.006, "abbe_number": 60, "onset_of_direct_absorption_at_1_per_μm_eV": 5.83, "onset_above_band_gap_eV": 0.2, "onset_of_direct_absorption_at_10_per_μm_eV": 6.8, "direct_absorption_at_589_nm_per_μm": 0, "efficiency_of_an_ideal_solar_cell_0.5_μm_thick_by_direct_absorption_percent": 0.0}, "structure": {"cell": {"a": 6.793, "c": 12.818}, "sites": [["Rb", "6c", 0, 0, 0.291], ["Sn", "3a", 0, 0, 0], ["O", "18f", 0.0506, 0.4715, 0.7597], ["H", "18f", 0.0148, 0.5698, 0.8011]], "relaxed_in": "r²SCAN", "starting_structure": "a calculated one, made by putting other elements into a structure from the Materials Project or the Crystallography Open Database and relaxing it with the learned potential PET-OMat"}, "ground_state": {"method": "r²SCAN", "program": "dft", "energy_above_hull_meV_per_atom": 0, "magnetic_order": "none"}, "notes_on_the_results": {"notes": ["Every transition is moved up by 1.13 eV, which makes the least direct gap 5.63 eV, as in HSE06. That is also its band gap.", "The transition across r²SCAN's least direct gap, at Γ, is forbidden or nearly so: its Kane energy 2|p|²/m is under 0.01 eV. The first transition at that point whose mean Kane energy is 1 eV or more lies 0.18 eV higher.", "The polarisations' onsets lie close together: their spread, from where one reaches 1 per μm to where all do, is 0.07 eV.", "Up to 13 eV, the mean ε₂, smoothed by 0.1 eV, has peaks of 1.1 at 7.7 eV and 2.2 at 9.9 eV.", "The onsets share the error of HSE06's gap. In our tests on crystals other than halides to which it gave 4 to 6 eV, HSE06 missed 14 measured band gaps by 0.4 eV on average, nearly always too narrow, and 28 edges of absorption by as much, either way."]}, "run_times": {"this_property": ["HSE06 single point with band energies (15 atoms, 50 k-points, bands at 3 k-points): 18 s on 16 vCPUs (Intel Xeon).", "r²SCAN single point with independent-particle optics (15 atoms, 5×5×5 k-mesh, 77 bands, k·p interpolation between the k-points): 40 s on 4 vCPUs (Intel Xeon).", "r²SCAN single point with independent-particle optics (15 atoms, 5×5×5 k-mesh, 1 k-point for the optics, 27 empty bands): 17 s on 4 vCPUs (Intel Xeon).", "Together these used 8.6 vCPU-minutes."]}}